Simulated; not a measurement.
{"formula": "La2CoScO6", "space_group": "Fm-3m", "property": "Bader charges", "method": {"name": "r²SCAN+U (U = 2.3 eV on Co), with Bader's analysis of the density", "program": "our DFT code", "known_error": "In our tests on over 100 crystals, our DFT code's and VASP's mean charges of an element differed by 0.01 e in the median, and by about 0.3 e at most, in perchlorates, where our DFT code's match a calculation with all the electrons."}, "notes": ["A Bader charge is not an oxidation state: in a salt it's usually smaller, and in an alloy it also counts how the atoms share the space.", "Our own script averages the atoms' charges, and gives any maximum of the density on a bond between two like atoms of a non-metal or metalloid to those atoms.", "The remaining notes are on the crystal's structure and ground state.", "In a compound of low-spin Fe, Co or Ni without moments, the gap in r²SCAN+U can be too wide as well as too narrow."], "values": {"mean_charges_e": {"La": 2.15, "Co": 1.53, "Sc": 2.03, "O": -1.31}, "mean_basin_volumes_Å3": {"La": 17.9, "Co": 6.7, "Sc": 7.4, "O": 11.5}}, "structure": {"cell": {"a": 7.802}, "sites": [["La", "8c", 0.25, 0.25, 0.25], ["Co", "4a", 0, 0, 0], ["Sc", "4b", 0.5, 0.5, 0.5], ["O", "24e", 0.2408, 0, 0]], "relaxed_in": "r²SCAN+U (U = 2.3 eV on Co)", "starting_structure": "a calculated one from the Alexandria database"}, "ground_state": {"method": "r²SCAN+U", "program": "our DFT code", "energy_above_hull_meV_per_atom": 44, "magnetic_order": "none"}, "notes_on_the_results": {"notes": ["The remaining notes are on the crystal's structure and ground state.", "The crystal lies 44 meV per atom above another structure of this formula, one from our own calculations in space group P2_1/c."]}, "run_times": {"this_property": ["Our DFT code, r²SCAN+U single point with Bader charges (10 atoms, 7×7×7 k-mesh): 12 s on 4 vCPUs (AMD EPYC)."]}}